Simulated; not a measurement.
{"series": "Core levels after adsorption of the dimethylaminosilanes on bare C54-TiSi₂(001)", "what_changes": "the number of amino groups", "about": "These values are gathered from the members' own records, and the series may have further members that aren't given here. A pair of members is compared in the methods that have both. The methods disagree on it if two put it in opposite orders, each by more than any stated margin, and it's otherwise too close to tell if one is within that margin. Signs are counted likewise. A percentage is null where the mean size is within the margin. Agreement between methods doesn't show that they're right.", "quantities": [{"quantity": "Si 2p3/2 binding energy from the Fermi level, in eV", "methods_and_checks": ["Plane-wave PAW DFT in VASP 6.6.1, as the difference of total energies with and without a core hole, corrected on a surface for the hole's periodic images. Each functional takes the same structure, which r²SCAN+rVV10 in our DFT code relaxed, mostly from a learned potential's proposal. Each element's binding energies are tied to one measured line, so the functionals' agreement on their size shows little, and it's their changes between members that test them. The runs have a frozen core, and on our test molecules r²SCAN's 2p shifts of Al, Si, P and S were on average 6 to 7% larger than all-electron PySCF's, by up to 0.6 eV, and some metals' were off by as large a share or more. A small shift whose initial- and final-state parts nearly cancel can be off by a larger one. A member with unlike atoms of an element gives the sort that its note names. Unless the quantity names an element, that atom can be of another element from one member to the next, as the one that binds comes first. Outside metals each face has its own zero, its vacuum level, so a change of binding energy between faces includes that of their potentials, and spectra wouldn't show it as it stands. Members can differ in their site and coverage, and their own records have the known errors."], "members": [{"member": "SiH4", "note": "2p3/2 of Si in SiH4, bonded to 4 H, and to Ti of the surface; its sort is unchecked against measurements", "r²SCAN": 99.92, "RPBE": 99.94, "PBEsol": 99.96}, {"member": "SiH(NMe2)3", "note": "2p3/2 of Si in SiH(NMe2)3, bonded to H and 3 N; its own record has a doubt; its sort is unchecked against measurements. With a hole in every cell the work function is under 2 eV, so the species probably draws too many electrons.", "r²SCAN": 102.03, "RPBE": 101.94, "PBEsol": 101.82}], "agreement": {"margin": 0.1, "all methods": {"on_each_member's_sign": {"agree": 2, "disagree": 0}, "on_each_pair's_order": {"agree": 1, "disagree": 0}}, "RPBE against r²SCAN": {"on_each_member's_sign": {"agree": 2, "disagree": 0}, "on_each_pair's_order": {"agree": 1, "disagree": 0}, "mean_difference": -0.035, "mean_absolute_difference_as_percent_of_the_mean_size": 0.1, "mean_absolute_difference_in_changes_between_members_as_percent_of_their_mean_size": 5.2}, "PBEsol against r²SCAN": {"on_each_member's_sign": {"agree": 2, "disagree": 0}, "on_each_pair's_order": {"agree": 1, "disagree": 0}, "mean_difference": -0.085, "mean_absolute_difference_as_percent_of_the_mean_size": 0.1, "mean_absolute_difference_in_changes_between_members_as_percent_of_their_mean_size": 11.8}}}, {"quantity": "shift of the named atom's line from the free molecule's, in eV", "methods_and_checks": ["Plane-wave PAW DFT in VASP 6.6.1, as the difference of total energies with and without a core hole, corrected on a surface for the hole's periodic images. Each functional takes the same structure, which r²SCAN+rVV10 in our DFT code relaxed, mostly from a learned potential's proposal. Each element's binding energies are tied to one measured line, so the functionals' agreement on their size shows little, and it's their changes between members that test them. The runs have a frozen core, and on our test molecules r²SCAN's 2p shifts of Al, Si, P and S were on average 6 to 7% larger than all-electron PySCF's, by up to 0.6 eV, and some metals' were off by as large a share or more. A small shift whose initial- and final-state parts nearly cancel can be off by a larger one. A member with unlike atoms of an element gives the sort that its note names. Unless the quantity names an element, that atom can be of another element from one member to the next, as the one that binds comes first. Outside metals each face has its own zero, its vacuum level, so a change of binding energy between faces includes that of their potentials, and spectra wouldn't show it as it stands. Members can differ in their site and coverage, and their own records have the known errors."], "members": [{"member": "SiH4", "note": "2p3/2 of Si in SiH4, bonded to 4 H, and to Ti of the surface; counted from free SiH4's Si bonded to 4 H; its sort is unchecked against measurements", "r²SCAN": -3.42, "RPBE": -3.5, "PBEsol": -3.29}, {"member": "SiH(NMe2)3", "note": "2p3/2 of Si in SiH(NMe2)3, bonded to H and 3 N; counted from free SiH(NMe2)3's Si bonded to H and 3 N; its own record has a doubt; its sort is unchecked against measurements. With a hole in every cell the work function is under 2 eV, so the species probably draws too many electrons.", "r²SCAN": -0.37, "RPBE": -0.46, "PBEsol": -0.42}], "agreement": {"margin": 0.1, "all methods": {"on_each_member's_sign": {"agree": 2, "disagree": 0}, "on_each_pair's_order": {"agree": 1, "disagree": 0}}, "RPBE against r²SCAN": {"on_each_member's_sign": {"agree": 2, "disagree": 0}, "on_each_pair's_order": {"agree": 1, "disagree": 0}, "mean_difference": -0.085, "mean_absolute_difference_as_percent_of_the_mean_size": 4.5, "mean_absolute_difference_in_changes_between_members_as_percent_of_their_mean_size": 0.3}, "PBEsol against r²SCAN": {"on_each_member's_sign": {"agree": 2, "disagree": 0}, "on_each_pair's_order": {"agree": 1, "disagree": 0}, "mean_difference": 0.04, "mean_absolute_difference_as_percent_of_the_mean_size": 4.7, "mean_absolute_difference_in_changes_between_members_as_percent_of_their_mean_size": 5.9}}}, {"quantity": "shift from the substrate's own line, of a surface atom that the species has changed, in eV", "methods_and_checks": ["Plane-wave PAW DFT in VASP 6.6.1, as the difference of total energies with and without a core hole, corrected on a surface for the hole's periodic images. Each functional takes the same structure, which r²SCAN+rVV10 in our DFT code relaxed, mostly from a learned potential's proposal. Each element's binding energies are tied to one measured line, so the functionals' agreement on their size shows little, and it's their changes between members that test them. The runs have a frozen core, and on our test molecules r²SCAN's 2p shifts of Al, Si, P and S were on average 6 to 7% larger than all-electron PySCF's, by up to 0.6 eV, and some metals' were off by as large a share or more. A small shift whose initial- and final-state parts nearly cancel can be off by a larger one. A member with unlike atoms of an element gives the sort that its note names. Unless the quantity names an element, that atom can be of another element from one member to the next, as the one that binds comes first. Outside metals each face has its own zero, its vacuum level, so a change of binding energy between faces includes that of their potentials, and spectra wouldn't show it as it stands. Members can differ in their site and coverage, and their own records have the known errors."], "members": [{"member": "SiH4", "note": "2p3/2 of surface Ti bonded to H and 7 Si, and to Si of the species; its sort is unchecked against measurements", "r²SCAN": 0.54, "RPBE": 0.49, "PBEsol": 0.47}, {"member": "SiH(NMe2)3", "note": "2p3/2 of surface Ti bonded to H and 8 Si; its sort is unchecked against measurements", "r²SCAN": 0.47, "RPBE": 0.43, "PBEsol": 0.43}], "agreement": {"margin": 0.1, "all methods": {"on_each_member's_sign": {"agree": 2, "disagree": 0}, "on_each_pair's_order": {"agree": 0, "disagree": 0, "too_close_to_tell": 1}}, "RPBE against r²SCAN": {"on_each_member's_sign": {"agree": 2, "disagree": 0}, "on_each_pair's_order": {"agree": 0, "disagree": 0, "too_close_to_tell": 1}, "mean_difference": -0.045, "mean_absolute_difference_as_percent_of_the_mean_size": 8.9, "mean_absolute_difference_in_changes_between_members_as_percent_of_their_mean_size": null}, "PBEsol against r²SCAN": {"on_each_member's_sign": {"agree": 2, "disagree": 0}, "on_each_pair's_order": {"agree": 0, "disagree": 0, "too_close_to_tell": 1}, "mean_difference": -0.055, "mean_absolute_difference_as_percent_of_the_mean_size": 10.9, "mean_absolute_difference_in_changes_between_members_as_percent_of_their_mean_size": null}}}]}